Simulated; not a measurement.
{"formula": "Y2Ni2Au", "space_group": "Cmmm", "property": "orbital make-up of the electronic states", "method": {"name": "r²SCAN, with Löwdin's projections of the states", "program": "our DFT code", "known_error": "In our tests on 61 crystals, our DFT code and VASP agreed within 0.05 eV on a centre and 1 point on a share nine times in ten, but another choice of orbitals often changes a share by 10 to 60% of itself, and typically moves a centre by 0.1 eV, or by 0.3 for an early metal's d and 0.7 for a metal's p."}, "notes": ["Our DFT code projects the states on free atoms' orbitals, made orthogonal by Löwdin's method, and our own script averages over energy, so counts and shares are approximate.", "A shell's centre is the mean energy of the middle 80% of its filled states, over all its element's atoms, and its marks are the means around their 10% and 90% points. Its count includes its share of the bonds, so a formally empty shell has one too.", "Energies are from the Fermi level, and states are counted down to −12 eV, or −17 for Y 4d. A shell may have gaps between its marks, so its centre is a mean and needn't be a level. Weight in a distant band can pull a mark far out, and the centre too.", "Densities of states are of both spins, and are converged to about 5%, except beside narrow peaks and in dips. Those at the Fermi level are averaged over about 0.1 eV, so beside a steep edge they take in its tail.", "The rest of the states lies in shells that aren't named, such as most elements' outer s, or in no orbital, as between the atoms. Most metals' empty p shells aren't projected on, so their neighbours' counts and shares take in part of that weight.", "The d shell of Y is wide enough to take in part of the neighbours' states, so its weight in the filled states and at the Fermi level can be too high.", "These states are calculated without spin–orbit coupling, which would split Au 5d."], "structure": {"cell": {"a": 3.803, "b": 13.628, "c": 3.67}, "sites": [["Y", "4i", 0, 0.13, 0], ["Ni", "4j", 0, 0.3009, 0.5], ["Au", "2c", 0.5, 0, 0.5]], "relaxed_in": "r²SCAN", "starting_structure": "a calculated one from the Alexandria database"}, "values": {"filled_shells": {"Y 4d": {"electrons_per_atom": 2.2, "centre_eV": -2.45, "lower_mark_eV": -5.1, "upper_mark_eV": -0.3}, "Ni 3d": {"electrons_per_atom": 8.9, "centre_eV": -1.89, "lower_mark_eV": -2.9, "upper_mark_eV": -0.8}, "Au 5d": {"electrons_per_atom": 9.6, "centre_eV": -4.93, "lower_mark_eV": -5.4, "upper_mark_eV": -3.8}}, "states_at_the_fermi_level_per_eV_per_atom": 0.72, "mean_states_per_eV_per_atom_in_ranges_from_the_fermi_level": {"−1.5 to 0 eV": 1.23, "−0.3 to 0 eV": 0.84, "0 to 0.3 eV": 0.63, "0 to 1.5 eV": 0.72}, "shares_at_the_fermi_level_percent": {"Y 4d": 41, "Ni 3d": 33, "Au 5d": 2, "the rest": 23}, "states_at_the_fermi_level_per_eV_per_atom_of_its_element": {"Y 4d": 0.74, "Ni 3d": 0.6, "Au 5d": 0.09}}, "ground_state": {"method": "r²SCAN", "program": "our DFT code", "energy_above_hull_meV_per_atom": 17, "magnetic_order": "none"}, "notes_on_the_results": {"notes": ["Within 1.5 eV of the Fermi level the density of states, per eV and atom and averaged over about 0.1 eV, is highest (2.47) at −1.40 eV. It stays above half of that from −1.78 to −0.98 eV, which reaches beyond those 1.5 eV. Within 1.5 eV of the Fermi level it is lowest (0.54) at −0.80 eV."]}, "run_times": {"this_property": ["Our DFT code, r²SCAN single point with density of states (5 atoms, 10×10×10 k-mesh, 18×18×18 k-mesh for the density of states): 24 s on 16 vCPUs (AMD EPYC)."]}}